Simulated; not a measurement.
{"formula": "BaGa2O4", "space_group": "P6_3", "property": "lattice thermal conductivity", "of": {"temperature_K": 600}, "method": {"name": "the phonons' Boltzmann equation with three-phonon, four-phonon and isotope scattering, and wave-like tunnelling between branches, on forces from r²SCAN", "program": "The DFT code, phono3py 4.13 and FourPhonon 1.3, with our own scripts for the force constants", "known_error": "In our tests near 300 K, some in PBEsol, crystals that were too anharmonic for this method or had imaginary modes came out at 0.3 to 4 times the measured value."}, "notes": ["The crystal is taken as perfectly ordered, and any mixing of its elements on one kind of site, as in a solid solution, would usually lower the conductivity, and greatly if their masses differ widely.", "An element's sites are numbered in the order in which the structure lists them.", "Wavevectors q are in the reciprocal axes of the conventional cell.", "The remaining notes are on the crystal's structure and ground state.", "The gap in r²SCAN is typically 20 to 30% too narrow, by our tests."], "caution": "Some of these results are doubtful; see the notes after them.", "values": {"conductivity_W_per_m_K": null}, "structure": {"cell": {"a": 10.719, "c": 8.836}, "sites": [["Ba", "2a", 0, 0, 0], ["Ba", "6c", 0.018, 0.5078, 0.4805], ["Ga", "2b", "1/3", "2/3", 0.283], ["Ga", "2b", "1/3", "2/3", 0.7056], ["Ga", "6c", 0.1493, 0.8258, 0.7879], ["Ga", "6c", 0.152, 0.8228, 0.1726], ["O", "2b", "1/3", "2/3", 0.4947], ["O", "6c", 0.0014, 0.6851, 0.6728], ["O", "6c", 0.0072, 0.8327, 0.271], ["O", "6c", 0.0763, 0.7721, 0.9804], ["O", "6c", 0.1696, 0.6672, 0.2295], ["O", "6c", 0.1746, 0.4955, 0.7631]], "relaxed_in": "r²SCAN", "starting_structure": "a calculated one from the Materials Project"}, "ground_state": {"method": "r²SCAN", "program": "dft", "energy_above_hull_meV_per_atom": 6, "magnetic_order": "none"}, "notes_on_the_results": {"notes": ["The conductivity isn't settled, since at 600 K the calculated widths of its phonons are on average 9.9% of their frequencies, and we trust this perturbation theory only up to 8%. Without four-phonon scattering, whose calculated rates are unsure once they are so high, the mean width would be 6.4%. The fitted force constants give no imaginary phonon.", "The solution itself came to 0.95 W/(m K), as a mean over directions. That and the figures below may be far off, and count as no values. In our tests, crystals that were too anharmonic mostly came out at 0.4 to 0.9 times their measured conductivities, but CuI at 4 times. The force constants were fitted to the forces in 48 randomly displaced supercells, with Born charges found by perturbation theory with r²SCAN.", "By direction, the solution came to 0.88 W/(m K) in the plane of a and b, and 1.08 along c.", "The heat capacity is 2.45 MJ/(m³ K). In displacements as large as classical thermal motion's, the cubic forces are 24% of the harmonic ones. The strongest bonds set that figure, which says little of a loosely held atom. Over all the modes, most of which carry little heat, the phonons' widths are on average 9.9% of their frequencies, and would be 6.4% without four-phonon scattering. Four-phonon collisions make 25% of the scattering of those that carry the heat.", "Half of the heat is carried by phonons below 36 cm⁻¹, and nine tenths below 204, in a spectrum that reaches 803 and whose widest gap runs from 571 to 658. Half is carried by free paths of over 11 nm, in modes that hold 0.31% of the heat capacity. Half is carried by phonons that are faster than 2.2 km/s, and half by those that live longer than 4.8 ps. These medians follow whichever modes still carry the heat, so more scattering can raise them.", "By frequency, in steps of 50 cm⁻¹ from zero, the shares of the heat are 73, 9, 5, 3, 3 and 3%, with 4% above 300. By branch, counted from the lowest at each wavevector, the first 6 carry 22, 41, 11, 0, 0 and 0%, and the other 162 together 25%.", "These are the 8 modes with the largest shares of the heat on this mesh of 45 wavevectors, each with its number of equivalent wavevectors, its frequency, speed and lifetime, and their joint share: branch 2 at q = (1/3, 0, 1/5), ×12, 36 cm⁻¹, 2.3 km/s, 5.1 ps, 21.3%; branch 1 at q = (1/3, 0, 0), ×6, 29 cm⁻¹, 2.2 km/s, 5.8 ps, 14.4%; branch 2 at q = (1/3, 0, 0), ×6, 31 cm⁻¹, 2.4 km/s, 3.9 ps, 11.4%; branch 3 at q = (0, 0, 1/5), ×2, 36 cm⁻¹, 4.3 km/s, 5.7 ps, 10.1%; branch 2 at q = (0, 0, 1/5), ×2, 21 cm⁻¹, 2.6 km/s, 9.0 ps, 5.8%; branch 1 at q = (1/3, 0, 1/5), ×12, 33 cm⁻¹, 1.7 km/s, 1.6 ps, 3.5%; branch 1 at q = (0, 0, 1/5), ×2, 19 cm⁻¹, 2.4 km/s, 4.7 ps, 2.5%; branch 2 at q = (1/3, 0, 2/5), ×12, 47 cm⁻¹, 1.5 km/s, 1.6 ps, 2.1%. The modes nearest Γ also stand for the longer waves that the mesh misses, so their shares, and those of the lowest frequencies, depend on the mesh. The four-phonon rates are sampled at random, so the lifetime and share of a mode that is scattered mostly that way can be far off.", "It would be 11% higher without four-phonon scattering, the same with one isotope of each element, and the same by relaxation times. Tunnelling between modes gives 72% of it, or 0.68 W/(m K), which is left out of the shares of the heat above. Our own correction for the longest sound waves, which phono3py's mesh samples poorly, gives 7% of the conductivity. In grains of 100 nm, whose walls scatter every phonon, it is 0.92 W/(m K), or 97% as much. That includes 0.68 W/(m K) of tunnelling, which was calculated again with the walls' scattering added to the modes' widths. Of the heat in those grains, tunnelling aside, half is carried below 36 cm⁻¹ and nine tenths below 224, and the lowest three branches carry 71%. With tunnelling, the conductivity within such a grain is 0.86 W/(m K) along a, 0.86 along b and 1.04 along c. Tunnelling isn't calculated again for the mean values without four-phonon scattering and with one isotope of each element, but is held at 0.68 W/(m K).", "By the fitted force constants, the lowest optical mode at Γ is 57 cm⁻¹, with 49% of its kinetic energy on Ba (46% on Ba2), 33% on O and 18% on Ga; and the lowest mode of the waves that double the cell, at M, is 40 cm⁻¹, moving the atoms mostly perpendicular to c, with 51% of its kinetic energy on Ba (36% on Ba2 and 15% on Ba1), 32% on Ga (14% on Ga4 and 13% on Ga3) and 17% on O. A mode can be low because its atoms are heavy, so these shares needn't show which atom is held most loosely.", "At 600 K its phonons are strongly damped. Heat then also shifts their frequencies, which is left out, and can change the value by a third or more.", "A separate calculation of its harmonic spectrum, by frozen waves, found no imaginary mode at its own wavevectors.", "The remaining notes are on the crystal's structure and ground state.", "The crystal lies 6 meV per atom above another structure of this formula, one built by analogy with a form of BaFe₂O₄, in space group Cmc2_1."]}, "run_times": {"this_property": ["Drawing of randomly displaced supercells: 8 s on 4 vCPUs (Intel Xeon).", "r²SCAN single point, 13 runs: from 50 s (168 atoms, 2 k-points) to 5.8 min (280 atoms, 1 k-point) on 4 vCPUs, summing to 29 min.", "r²SCAN single point, 28 runs: from 19 s (168 atoms, 2 k-points) to 2.6 min (280 atoms, 4 k-points) on 16 vCPUs, summing to 24 min.", "r²SCAN single point, 11 runs: from 3 s (168 atoms, 2 k-points) to 4 s (280 atoms, 2 k-points) on one H100 GPU, summing to 42 s.", "r²SCAN DFPT permittivity and Born charges with their ground state (56 atoms, 3×3×3 k-mesh, further k-points of its own for the field's response): 70 s on 16 vCPUs (AMD EPYC).", "phono3py and FourPhonon, phonon Boltzmann transport with three-phonon scattering and randomly sampled four-phonon processes, after a fit of force constants to given forces (56 atoms, 45 three-phonon q-points): 13 min on 16 vCPUs (Intel Xeon).", "Together these used 12 vCPU-hours and 42 s of an H100."]}}